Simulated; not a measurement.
{"material": "amorphous SiO₂/largely crystalline HfO₂ with an oxide layer of 75% Sn and 25% Tm", "family": "dipole layers between amorphous silica and largely crystalline hafnia", "design": {"dopant": "Sn", "codopant": "Tm", "share": 25}, "added_cations_1e14_per_cm2": {"Sn": 5.44, "Tm": 1.81}, "method": "Learned potentials made this structure. NEP89 quenched the two films, and PET-MAD relaxed them, and then, with every mass set to 25 u, melted the middle of the stack at 5000 K, held it at 3200 K for 4.5 ps, cooled it to 1400 K in 9 ps and then to 100 K, and relaxed it. r²SCAN in our DFT code at 500 eV (PAW, Γ point, dipole correction) then relaxed it for up to 12 steps, towards 0.12 eV/Å. Atoms tagged 0 stayed where the potentials put them, and those tagged 2 moved as one body. The undoped stacks' and crystalline oxides' values were calculated beforehand in our DFT code, with the same PAW files. A threshold shift is the vacuum step of a blank, which is the same stack with a layer of HfO₂, less this stack's. The learned potential is poor for open 4f shells, so it melted Lu in place of Tm, and only the DFT relaxation tells the two apart. There Tm is trivalent, with its 4f electrons held in the core, so their levels are left out of the gap.", "check_against_measurements": "This method missed its check: for six elements, differences between mean shifts were 0.32 V off, where 0.25 was allowed and predicting no change gives 0.44. That supports a large change's direction, and not its size. The other quantities are unchecked. No measured shift was compared for Sn. No measured shift was compared for Tm.", "limits": "There is no silicon channel, gate metal or fixed charge, and the layer was put at the interface by hand. The potentials have no explicit long-range electrostatics. PET-MAD's energies favour large dipoles more than r²SCAN's do, so it probably exaggerates differences between layers. The slab's free faces can set its gap. The melt's height is fixed by an assumed volume for each oxide, which the added thickness mostly repeats.", "note": "This is one small glass. Its step scatters from glass to glass by 0.6 to 1.2 V, depending on the layer, so only the mean of many is a prediction. A state's shares are as our DFT code divides it among the atoms, and another division would give other shares.", "caution": "Some of these results are doubtful; see the notes after them.", "zero_of_the_shifts": "The blank only adds HfO₂ to HfO₂, which should shift nothing, yet its vacuum step lies 0.26 ± 0.05 V from that of the stack with no layer, for an unknown cause. So the zero of these shifts is unsure by about that much, and those from the blank were mostly more negative than the measured ones. This layer's mean shift is negative from the blank and positive from the stack with no layer, so the calculation doesn't show which way it moves a threshold.", "threshold_shift_of_all_cells_V": {"mean": -0.07, "standard_error": 0.075, "cells": 117, "mean_from_the_stack_with_no_layer": 0.19}, "r2SCAN": {"vacuum_step_hafnia_less_silica_eV": -0.529, "slab_gap_eV": 1.975, "highest_filled_state_shares": {"Si": 0.0, "O": 0.96, "Hf": 0.04, "Sn": 0.0, "Tm": 0.0}, "lowest_empty_state_shares": {"Si": 0.02, "O": 0.55, "Hf": 0.03, "Sn": 0.41, "Tm": 0.0}, "threshold_shift_V": -1.873, "largest_force_left_eV_per_angstrom": 0.72, "dopants": {"Sn": {"effective_coordination_number": 5.06, "oxygen_bond_angstrom": 2.054, "share_of_its_oxygens_on_Si": 0.3, "share_of_its_oxygens_on_Hf": 0.74}, "Tm": {"effective_coordination_number": 5.12, "oxygen_bond_angstrom": 2.197, "share_of_its_oxygens_on_Si": 0.2, "share_of_its_oxygens_on_Hf": 0.7}}, "Si_O_Si_bridges": 42, "oxygens_on_one_Si": 12, "O_O_bonds": 0}, "structure_from_the_learned_potentials": {"cell_angstrom": [10.5, 10.5, 29.0], "elements": "Si O O O O O Si Si Si O O Si O O O O Si O Si O O Si Si O O O Si O O Si O O Si Si O Si O Si O O Si Si Si O O O O O Si O O O O O O O O O Si O O O Si O Si O Si O O O Si O Hf Hf Hf O O O O O O O O O O O O Hf Hf Hf O O Hf Hf Hf O Hf Hf O Hf Hf O O O O O Hf O O O Hf Hf O Hf O O O Hf O Hf O O O O O O O O Hf O O O O O O Hf Hf Hf O Hf O O O O Sn O O O O O O Sn O O O O O Sn Tm O O O Sn O Sn Tm Sn", "tags": "11100010111010010101100000010100011110001100100101010010101101101001010122221122211221111112112221212121112211112111221221111222221221212221112211111111111111111111111", "positions_angstrom": [[9.961, 6.372, 11.013], [9.014, 5.58, 9.862], [4.027, 10.412, 9.576], [1.648, 9.165, 5.599], [3.771, 7.743, 5.221], [7.476, 1.032, 5.862], [3.408, 2.17, 12.043], [8.667, 5.42, 8.275], [5.359, 5.509, 11.818], [2.845, 0.69, 11.7], [5.031, 4.713, 10.432], [5.131, 8.196, 6.008], [10.196, 9.944, 12.503], [7.151, 5.95, 8.155], [3.136, 3.356, 7.164], [5.871, 6.955, 11.344], [9.757, 3.975, 6.253], [9.206, 5.817, 12.348], [4.71, 3.02, 7.136], [4.799, 2.272, 11.213], [1.803, 4.219, 9.367], [0.182, 9.459, 6.215], [2.316, 7.725, 5.917], [6.136, 0.165, 7.884], [9.752, 8.157, 5.878], [8.655, 4.036, 7.441], [6.038, 0.501, 6.325], [1.848, 9.055, 11.036], [9.465, 2.635, 5.448], [1.141, 4.114, 10.872], [4.958, 1.707, 6.198], [1.26, 6.576, 5.498], [10.224, 6.617, 6.063], [3.33, 9.757, 10.98], [0.948, 5.74, 11.052], [5.591, 3.217, 10.173], [2.593, 1.677, 15.949], [5.891, 5.716, 7.166], [1.317, 1.88, 8.466], [0.708, 3.971, 6.97], [5.37, 9.727, 9.023], [3.036, 5.887, 13.979], [0.189, 0.71, 8.625], [9.818, 6.382, 7.634], [4.512, 9.213, 11.994], [0.458, 9.828, 7.791], [9.933, 0.17, 5.499], [7.208, 3.104, 10.342], [9.016, 1.282, 6.216], [10.193, 3.421, 11.096], [6.062, 6.858, 5.992], [10.438, 0.15, 10.099], [9.345, 1.273, 7.836], [4.539, 5.926, 8.058], [3.834, 7.948, 9.775], [2.402, 7.455, 7.528], [7.016, 8.592, 12.957], [9.585, 5.311, 5.325], [0.267, 9.398, 11.102], [0.975, 10.319, 16.49], [4.741, 8.423, 7.579], [1.466, 5.708, 13.762], [9.576, 0.022, 13.872], [5.104, 2.772, 8.681], [5.973, 8.506, 11.715], [5.697, 9.625, 5.502], [1.774, 3.389, 8.035], [9.998, 7.977, 10.784], [5.662, 4.224, 6.567], [4.009, 5.629, 12.704], [3.788, 7.325, 8.334], [6.368, 9.206, 10.181], [4.389, 4.594, 23.339], [7.89, 9.847, 23.357], [6.139, 1.93, 22.242], [7.889, 0.815, 21.965], [0.778, 7.462, 17.599], [1.966, 9.754, 19.198], [6.141, 8.553, 23.726], [4.39, 3.342, 21.754], [7.893, 8.596, 21.772], [7.626, 1.265, 17.12], [2.276, 3.305, 11.706], [6.137, 5.742, 23.772], [6.136, 0.496, 23.778], [2.713, 7.217, 20.09], [7.614, 3.747, 18.534], [0.449, 2.264, 16.135], [4.379, 3.101, 19.438], [7.574, 2.167, 15.205], [9.471, 9.13, 14.826], [4.389, 0.814, 21.957], [4.395, 2.884, 15.412], [0.801, 3.202, 19.674], [4.389, 9.849, 23.354], [0.889, 0.816, 21.958], [0.889, 4.596, 23.344], [4.602, 7.853, 16.097], [4.392, 8.594, 21.771], [5.87, 10.448, 17.247], [7.888, 4.594, 23.343], [3.674, 6.611, 17.452], [2.639, 0.499, 23.775], [6.089, 2.18, 20.097], [7.06, 10.292, 19.045], [2.66, 2.232, 20.135], [2.641, 7.184, 22.251], [9.636, 3.302, 23.718], [5.454, 8.409, 18.068], [9.734, 9.32, 18.834], [8.144, 5.238, 19.808], [0.894, 8.166, 19.522], [9.642, 8.555, 23.728], [7.839, 8.38, 19.083], [3.952, 3.534, 17.365], [8.126, 8.634, 16.96], [7.89, 6.07, 21.959], [9.638, 1.933, 22.246], [9.573, 1.953, 20.083], [9.641, 7.186, 22.252], [2.641, 5.743, 23.772], [6.035, 9.247, 15.543], [6.185, 6.67, 15.63], [5.621, 1.312, 15.637], [4.437, 1.096, 18.272], [2.64, 3.303, 23.71], [0.885, 3.342, 21.76], [9.64, 0.498, 23.779], [2.639, 1.932, 22.241], [7.889, 3.343, 21.757], [6.293, 3.726, 15.439], [9.639, 5.743, 23.772], [0.891, 6.067, 21.958], [3.677, 9.733, 16.51], [0.89, 8.593, 21.77], [7.817, 1.772, 19.115], [0.889, 9.849, 23.353], [6.14, 7.185, 22.251], [6.138, 3.301, 23.711], [2.565, 4.97, 17.1], [5.03, 4.984, 19.431], [8.693, 3.395, 13.662], [4.391, 6.068, 21.954], [2.639, 8.555, 23.724], [10.11, 8.899, 16.844], [8.775, 6.38, 15.256], [1.02, 4.163, 16.008], [6.361, 7.213, 20.196], [7.832, 6.4, 18.251], [3.36, 7.357, 14.624], [0.118, 1.132, 14.467], [4.553, 6.933, 19.3], [9.945, 4.648, 19.677], [2.099, 4.538, 18.936], [9.42, 7.213, 20.166], [3.764, 2.312, 13.604], [0.965, 1.955, 18.04], [2.469, 10.377, 14.731], [7.475, 5.152, 16.549], [9.124, 3.209, 16.116], [6.543, 4.713, 12.555], [3.532, 4.814, 15.155], [7.569, 8.052, 14.911], [8.11, 0.665, 13.955], [2.554, 0.484, 17.819], [10.077, 5.025, 14.34], [8.287, 3.97, 11.81]]}, "structure_after_r2SCAN": {"cell_angstrom": [10.5, 10.5, 29.0], "elements": "Si O O O O O Si Si Si O O Si O O O O Si O Si O O Si Si O O O Si O O Si O O Si Si O Si O Si O O Si Si Si O O O O O Si O O O O O O O O O Si O O O Si O Si O Si O O O Si O Hf Hf Hf O O O O O O O O O O O O Hf Hf Hf O O Hf Hf Hf O Hf Hf O Hf Hf O O O O O Hf O O O Hf Hf O Hf O O O Hf O Hf O O O O O O O O Hf O O O O O O Hf Hf Hf O Hf O O O O Sn O O O O O O Sn O O O O O Sn Tm O O O Sn O Sn Tm Sn", "tags": "11100010111010010101100000010100011110001100100101010010101101101001010122221122211221111112112221212121112211112111221221111222221221212221112211111111111111111111111", "positions_angstrom": [[9.956, 6.385, 10.943], [8.99, 5.538, 9.855], [4.04, 10.37, 9.567], [1.648, 9.165, 5.599], [3.771, 7.743, 5.221], [7.476, 1.032, 5.862], [3.313, 2.038, 12.009], [8.667, 5.42, 8.275], [5.376, 5.556, 11.728], [2.877, 0.496, 11.762], [5.056, 4.738, 10.359], [5.131, 8.196, 6.008], [10.224, 9.892, 12.404], [7.151, 5.95, 8.155], [3.136, 3.356, 7.164], [6.028, 6.964, 11.31], [9.757, 3.975, 6.253], [9.149, 5.906, 12.264], [4.71, 3.02, 7.136], [4.717, 2.315, 11.258], [1.843, 4.2, 9.379], [0.182, 9.459, 6.215], [2.316, 7.725, 5.917], [6.136, 0.165, 7.884], [9.752, 8.157, 5.878], [8.655, 4.036, 7.441], [6.038, 0.501, 6.325], [1.839, 8.958, 10.955], [9.465, 2.635, 5.448], [1.114, 4.077, 10.844], [4.958, 1.707, 6.198], [1.26, 6.576, 5.498], [10.224, 6.617, 6.063], [3.373, 9.536, 10.893], [0.919, 5.708, 11.005], [5.552, 3.212, 10.177], [2.55, 2.178, 16.041], [5.891, 5.716, 7.166], [1.317, 1.88, 8.466], [0.708, 3.971, 6.97], [5.4, 9.743, 8.995], [3.011, 6.047, 13.768], [0.189, 0.71, 8.625], [9.818, 6.382, 7.634], [4.571, 9.116, 11.955], [0.458, 9.828, 7.791], [9.933, 0.17, 5.499], [7.162, 3.047, 10.359], [9.016, 1.282, 6.216], [10.152, 3.416, 11.036], [6.062, 6.858, 5.992], [10.453, 0.16, 10.093], [9.345, 1.273, 7.836], [4.539, 5.926, 8.058], [3.795, 7.938, 9.796], [2.402, 7.455, 7.528], [7.131, 8.735, 12.879], [9.585, 5.311, 5.325], [0.283, 9.354, 11.004], [0.949, 10.881, 16.441], [4.741, 8.423, 7.579], [1.439, 5.91, 13.589], [9.85, 0.109, 13.77], [5.104, 2.772, 8.681], [6.077, 8.525, 11.667], [5.697, 9.625, 5.502], [1.774, 3.389, 8.035], [9.984, 7.97, 10.64], [5.662, 4.224, 6.567], [3.971, 5.751, 12.501], [3.788, 7.325, 8.334], [6.413, 9.212, 10.127], [4.358, 4.948, 23.108], [7.858, 10.2, 23.126], [6.107, 2.283, 22.011], [7.858, 1.168, 21.734], [0.908, 7.826, 17.422], [2.087, 10.167, 19.053], [6.109, 8.906, 23.495], [4.359, 3.694, 21.523], [7.861, 8.949, 21.541], [7.639, 1.506, 16.915], [2.194, 3.19, 11.705], [6.105, 6.095, 23.541], [6.104, 0.849, 23.547], [2.706, 7.558, 19.851], [7.486, 3.914, 18.315], [0.302, 2.585, 16.009], [4.485, 3.489, 19.285], [7.528, 2.423, 15.042], [9.736, 9.275, 14.746], [4.358, 1.167, 21.726], [4.413, 3.227, 15.515], [0.584, 3.78, 19.504], [4.357, 10.202, 23.123], [0.857, 1.168, 21.727], [0.857, 4.949, 23.114], [4.591, 8.158, 15.823], [4.36, 8.947, 21.54], [5.879, 10.74, 17.05], [7.856, 4.947, 23.112], [3.777, 6.85, 17.212], [2.608, 0.852, 23.544], [6.079, 2.437, 19.892], [7.06, 10.512, 18.824], [2.623, 2.599, 19.699], [2.609, 7.537, 22.02], [9.604, 3.656, 23.487], [5.09, 8.92, 17.766], [9.836, 9.822, 18.633], [7.721, 5.349, 19.676], [0.937, 8.602, 19.378], [9.611, 8.908, 23.497], [8.013, 8.642, 18.98], [3.879, 4.028, 17.323], [8.264, 8.835, 16.84], [7.858, 6.423, 21.728], [9.607, 2.286, 22.015], [9.53, 2.305, 19.889], [9.609, 7.539, 22.022], [2.609, 6.096, 23.541], [6.132, 9.538, 15.392], [6.2, 6.97, 15.516], [5.628, 1.599, 15.342], [4.457, 1.507, 17.908], [2.609, 3.656, 23.479], [0.853, 3.695, 21.529], [9.609, 0.851, 23.548], [2.608, 2.285, 22.01], [7.857, 3.696, 21.526], [6.265, 4.017, 15.456], [9.607, 6.096, 23.541], [0.859, 6.42, 21.727], [3.543, 10.024, 15.86], [0.858, 8.946, 21.54], [7.819, 1.944, 18.938], [0.858, 10.202, 23.122], [6.108, 7.538, 22.02], [6.106, 3.654, 23.48], [2.42, 5.421, 16.887], [5.226, 5.36, 19.316], [8.694, 3.52, 13.555], [4.359, 6.421, 21.723], [2.608, 8.908, 23.494], [10.239, 9.275, 16.725], [8.792, 6.611, 15.127], [0.954, 4.428, 15.812], [6.298, 7.696, 19.942], [7.766, 6.654, 18.201], [3.352, 7.486, 14.429], [0.603, 1.182, 14.113], [4.536, 7.35, 19.062], [9.613, 5.033, 19.684], [1.802, 5.094, 18.66], [9.57, 7.734, 19.949], [3.514, 2.09, 13.664], [0.698, 2.489, 17.905], [2.474, 11.13, 14.742], [7.495, 5.442, 16.452], [9.05, 3.54, 15.978], [6.491, 4.694, 12.508], [3.473, 4.923, 14.915], [7.648, 8.291, 14.855], [8.513, 0.914, 14.075], [2.426, 1.226, 17.996], [10.044, 5.243, 14.194], [8.263, 4.036, 11.704]]}, "notes_on_the_results": {"known_limit": "Where our DFT code holds a lanthanide's 4f shell in the core, it uses pslibrary's PAW files with an added f projector. That projector was set by agreement with VASP, so a repeat in VASP isn't wholly independent. "}, "run_times": ["melt and quench of 2 cells with the learned potential PET-MAD, 64 runs (167 atoms): 2,134 to 5,450 s each on 4 vCPUs (AMD EPYC, Intel Xeon).", "r²SCAN relaxation in our DFT code, 127 runs (167 atoms): 148 to 1,973 s each on 16 vCPUs (AMD EPYC, Intel Xeon).", "HSE06 single point in our DFT code, 4 runs (167 atoms): 492 to 807 s each on 16 vCPUs (AMD EPYC)."]}